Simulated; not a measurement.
{"formula": "ScRh6Ge4", "space_group": "P-6m2", "property": "Bader charges", "method": {"name": "r²SCAN, with Bader's analysis of the density", "program": "our DFT code", "known_error": "In our tests on over 100 crystals, our DFT code's and VASP's mean charges of an element differed by 0.01 e in the median, and by about 0.3 e at most, in perchlorates, where our DFT code's match a calculation with all the electrons."}, "notes": ["Sites are numbered by element in the order of the structure's list, and are given only where an element's atoms differ by 0.05 e or more.", "A Bader charge is not an oxidation state: in a salt it's usually smaller, and in an alloy it also counts how the atoms share the space.", "Our own script averages the atoms' charges, and gives any maximum of the density on a bond between two like atoms of a non-metal or metalloid to those atoms.", "Electrons between the atoms, as in an electride, count as an atom's unless the density has a maximum there."], "structure": {"cell": {"a": 7.16, "c": 3.732}, "sites": [["Sc", "1a", 0, 0, 0], ["Rh", "3j", 0.5337, 0.4663, 0], ["Rh", "3k", 0.1962, 0.8038, 0.5], ["Ge", "1c", "1/3", "2/3", 0], ["Ge", "3k", 0.8058, 0.1942, 0.5]], "relaxed_in": "r²SCAN", "starting_structure": "a calculated one, made by putting other elements into a structure from the Materials Project or the Crystallography Open Database and relaxing it with the learned potential PET-OMat"}, "values": {"mean_charges_e": {"Sc": 1.7, "Rh": -0.48, "Ge": 0.3}, "charges_of_unlike_sites_e": {"Rh1": -0.37, "Rh2": -0.59, "Ge1": 0.45, "Ge2": 0.25}, "mean_basin_volumes_Å3": {"Sc": 11.7, "Rh": 16.8, "Ge": 13.3}}, "ground_state": {"method": "r²SCAN", "program": "our DFT code", "energy_above_hull_meV_per_atom": 0, "magnetic_order": "none"}, "run_times": {"this_property": ["Our DFT code, r²SCAN single point with Bader charges (11 atoms, 637 k-points): 48 s on 4 vCPUs (AMD EPYC)."]}}